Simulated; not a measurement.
{"formula": "NbV2W2", "space_group": "R-3m", "property": "orbital make-up of the electronic states", "method": {"name": "r²SCAN, with Löwdin's projections of the states", "program": "our DFT code", "known_error": "In our tests on 61 crystals, our DFT code and VASP agreed within 0.05 eV on a centre and 1 point on a share nine times in ten, but another choice of orbitals often changes a share by 10 to 60% of itself, and typically moves a centre by 0.1 eV, or by 0.3 for an early metal's d and 0.7 for a metal's p."}, "notes": ["Our DFT code projects the states on free atoms' orbitals, made orthogonal by Löwdin's method, and our own script averages over energy, so counts and shares are approximate.", "A shell's centre is the mean energy of the middle 80% of its filled states, over all its element's atoms, and its marks are the means around their 10% and 90% points. Its count includes its share of the bonds, so a formally empty shell has one too.", "Energies are from the Fermi level, and states are counted down to −17 eV. A shell may have gaps between its marks, so its centre is a mean and needn't be a level. Weight in a distant band can pull a mark far out, and the centre too.", "Densities of states are of both spins, and are converged to about 5%, except beside narrow peaks and in dips. Those at the Fermi level are averaged over about 0.1 eV, so beside a steep edge they take in its tail.", "The rest of the states lies in shells that aren't named, such as most elements' outer s, or in no orbital, as between the atoms. Most metals' empty p shells aren't projected on, so their neighbours' counts and shares take in part of that weight.", "These states are calculated without spin–orbit coupling, which would split W 5d."], "values": {"filled_shells": {"Nb 4d": {"electrons_per_atom": 4.4, "centre_eV": -2.24, "lower_mark_eV": -4.1, "upper_mark_eV": -0.5}, "V 3d": {"electrons_per_atom": 3.9, "centre_eV": -1.4, "lower_mark_eV": -3.4, "upper_mark_eV": -0.2}, "W 5d": {"electrons_per_atom": 5.1, "centre_eV": -2.15, "lower_mark_eV": -3.9, "upper_mark_eV": -0.6}}, "states_at_the_fermi_level_per_eV_per_atom": 1.07, "mean_states_per_eV_per_atom_in_ranges_from_the_fermi_level": {"−1.5 to 0 eV": 1.36, "−0.3 to 0 eV": 1.22, "0 to 0.3 eV": 0.7, "0 to 1.5 eV": 0.57}, "shares_at_the_fermi_level_percent": {"V 3d": 52, "W 5d": 21, "Nb 4d": 12, "the rest": 15}, "states_at_the_fermi_level_per_eV_per_atom_of_its_element": {"Nb 4d": 0.66, "V 3d": 1.39, "W 5d": 0.55}}, "structure": {"cell": {"a": 4.391, "c": 13.71}, "sites": [["Nb", "3a", 0, 0, 0], ["V", "6c", 0, 0, 0.2022], ["W", "6c", 0, 0, 0.4036]], "relaxed_in": "r²SCAN", "starting_structure": "a calculated one from the Alexandria database"}, "ground_state": {"method": "r²SCAN", "program": "our DFT code", "energy_above_hull_meV_per_atom": 74, "magnetic_order": "none"}, "notes_on_the_results": {"notes": ["Within 1.5 eV of the Fermi level the density of states, per eV and atom and averaged over about 0.1 eV, is highest (1.70) at −0.70 eV. It stays above half of that from −2.23 to +0.08 eV, which reaches beyond those 1.5 eV. Within 1.5 eV of the Fermi level it is lowest (0.45) at +0.35 eV."]}, "run_times": {"this_property": ["Our DFT code, r²SCAN single point with density of states (5 atoms, 10×10×10 k-mesh, 18×18×18 k-mesh for the density of states): 12 s on 16 vCPUs (Intel Xeon)."]}}